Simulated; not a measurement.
{"formula": "C10H6I2", "space_group": "Cc", "property": "relaxed structure and formation energy", "method": {"name": "r²SCAN+rVV10", "program": "dft", "known_error": "On molecular and organic crystals with hydrogen in our tests, none with a Hubbard U, it put 14 formation energies 0.1 eV per atom below their measured enthalpies, and made volumes 5% too small, on average. Its competing phases and elements may have used any of our builds. Put on one zero, their energies agreed within 0.13 meV per atom in nine of ten, but about one magnetic run in fifty ended in another state."}, "notes": ["The values with spin–orbit coupling rest on a further run, with no atom moved. All the others leave it out.", "The hull is built from a list of measured and predicted phases of these elements, in the same method. Most of those were relaxed by a learned potential and then loosely by DFT, which in a few left the potential's cell as it was.", "The formation energy leaves out zero-point energy, which matters with so much hydrogen.", "The cohesive energy is relative to free atoms, and not to free molecules.", "An organic compound can lie far above the hull and still keep, since its bonds change only over high barriers.", "The groups are judged by their atoms' distances, and leave out bonds to metals.", "A label such as C1 counts that element's sites, in the structure's order.", "The formation energy is relative to graphite, H₂ molecules and solid I₂.", "Our list of phases has no other structure of this formula, so none was compared."], "caution": "Some of these results are doubtful; see the notes after them.", "values": {"formation_energy_eV_per_atom": 0.162, "energy_above_hull_meV_per_atom": 269, "cohesive_energy_eV_per_atom": 5.06, "band_gap_eV": 1.49, "gap_is_direct": false, "least_direct_gap_eV": 1.51, "density_g_per_cm3": 2.61, "volume_Å3_per_atom": 13.43, "magnetic_order": "none", "formation_energy_with_spin_orbit_eV_per_atom": 0.164, "band_gap_with_spin_orbit_eV": 1.48, "least_direct_gap_with_spin_orbit_eV": 1.5, "covalent_groups_of_non_metals_per_formula_unit": {"C10H6I2": 1}, "dimensions_of_bonding": 0, "is_polar": true, "nearest_neighbours_Å": {"C–H": 1.08, "C–C": 1.38, "C–I": 2.07}, "neighbours": {"C1, C2, C3, C4, C5 and C8": "1 H at 1.08 to 1.09 Å and 2 C at 1.38 to 1.40 Å (C–C–C 108 to 130°)", "C6 and C7": "3 C at 1.38 to 1.49 Å", "C9 and C10": "2 C at 1.40 to 1.41 Å (110° apart) and 1 I at 2.07 to 2.08 Å", "H1, H2, H3, H4, H5 and H6": "1 C at 1.08 to 1.09 Å", "I1 and I2": "1 C at 2.07 to 2.08 Å"}, "lowest_mixture_of_other_formulas": [{"formula": "C", "share_of_atoms": 0.472}, {"formula": "CH4", "space_group": "I-43m", "share_of_atoms": 0.417, "formation_energy_eV_per_atom": -0.258, "structure_is_from": "the Materials Project"}, {"formula": "I2", "share_of_atoms": 0.111}], "energy_above_that_mixture_meV_per_atom": 269}, "measured": ["Measured at 100 K: a = 7.487 Å, b = 23.287 Å, c = 5.675 Å and β = 95.58° (Chen et al., Acta Crystallographica E, 2005; COD 2205588). The relaxed volume is 1.8% smaller. In the measured cell, the relaxed fractional coordinates put every atom but H within 0.04 Å of its measured place, and every H within 0.18 Å. A measured place of H is often rough, above all where it was found with X-rays, which hardly see H and put it too near the atom that it is bonded to.", "Measured: volume 13.68 Å³/atom (100 K, diffraction)."], "structure": {"cell": {"a": 7.44, "b": 23.737, "c": 5.518, "beta": 97.15}, "sites": [["C", "4a", 0, 0.0546, 0], ["C", "4a", 0.0104, 0.1305, 0.3218], ["C", "4a", 0.0565, 0.3468, 0.4522], ["C", "4a", 0.1599, 0.0623, 0.8981], ["C", "4a", 0.1726, 0.1583, 0.3009], ["C", "4a", 0.2942, 0.1022, 0.9554], ["C", "4a", 0.299, 0.1477, 0.1421], ["C", "4a", 0.4348, 0.4151, 0.6868], ["C", "4a", 0.455, 0.1077, 0.8482], ["C", "4a", 0.4619, 0.1771, 0.1301], ["H", "4a", 0.1858, 0.3327, 0.4047], ["H", "4a", 0.1838, 0.0328, 0.7543], ["H", "4a", 0.2053, 0.1931, 0.427], ["H", "4a", 0.3042, 0.4289, 0.7336], ["H", "4a", 0.4147, 0.4797, 0.424], ["H", "4a", 0.4325, 0.3532, 0.9603], ["I", "4a", 0.0323, 0.4456, 0.0804], ["I", "4a", 0.0579, 0.2561, 0.8518]], "relaxed_in": "r²SCAN+rVV10", "before_relaxation": {"source": "a measured one from the Crystallography Open Database", "space_group": "Cc", "cell": {"a": 7.487, "b": 23.287, "c": 5.675, "beta": 95.58}, "sites": [["C", "4a", 0, 0.0556, 0], ["C", "4a", 0.0117, 0.131, 0.3175], ["C", "4a", 0.0572, 0.3466, 0.4472], ["C", "4a", 0.1599, 0.0634, 0.8939], ["C", "4a", 0.1746, 0.159, 0.2933], ["C", "4a", 0.2958, 0.1026, 0.9507], ["C", "4a", 0.303, 0.1483, 0.1378], ["C", "4a", 0.4348, 0.4142, 0.6811], ["C", "4a", 0.4557, 0.1083, 0.8433], ["C", "4a", 0.4651, 0.1775, 0.1242], ["H", "4a", 0.1706, 0.3343, 0.4042], ["H", "4a", 0.177, 0.0384, 0.7658], ["H", "4a", 0.2013, 0.1901, 0.3995], ["H", "4a", 0.3195, 0.4258, 0.7195], ["H", "4a", 0.4261, 0.475, 0.4376], ["H", "4a", 0.4457, 0.3556, 0.9414], ["I", "4a", 0.0323, 0.4449, 0.0771], ["I", "4a", 0.0605, 0.256, 0.8432]]}}, "notes_on_the_results": {"notes": ["DFT reaches this structure both by itself and after a learned potential has taken the relaxation's first steps. No distortion of lower symmetry was looked for, except any that an order of spins or orbitals brings, so the crystal may be unstable against one.", "The strongest bonds, judged by their lengths, form separate C₁₀H₆I₂ groups, and the shortest contact between those is H–H at 2.50 Å. Between atoms other than H it is C–C at 3.36 Å.", "No moments survive from a start with parallel spins.", "The band gap is indirect, from the zone-boundary point k = (0, 1, 0) to Γ. At their nearest, the two edges' k-points lie 0.26 Å⁻¹ apart. The least direct gap lies at the zone-boundary point k = (0, 1, 0). Here k is in the reciprocal axes of the conventional cell.", "In our tests on crystals of molecules, so narrow a gap in r²SCAN+rVV10 was typically 25 to 40% narrower than HSE06's, which may itself be too narrow."]}, "run_times": {"relaxation_and_ground_state": ["The learned potential PET-MAD, first guess at the structure, which DFT may not use (36 atoms): 28 s on 4 vCPUs (AMD EPYC).", "r²SCAN+rVV10 single point, 2 runs (36 atoms, spin-polarised): 13 s (15 k-points) and 17 s (18 k-points) on 16 vCPUs (AMD EPYC).", "r²SCAN+rVV10 single point (36 atoms, 15 k-points): 20 s on 4 vCPUs (AMD EPYC).", "r²SCAN+rVV10 relaxation, 5 runs (36 atoms): from 17 s (12 k-points, 7 steps) to 33 s (15 k-points, 13 steps) on 16 vCPUs (AMD EPYC), summing to 2.0 min.", "r²SCAN+rVV10 single point with band energies, 2 runs (36 atoms, 18 k-points): 15 s (bands at 20 k-points) and 27 s (bands at 80 k-points) on 16 vCPUs (AMD EPYC).", "r²SCAN+rVV10+SOC single point with band energies (36 atoms, 15 k-points, bands at 11 k-points): 26 s on 16 vCPUs (AMD EPYC).", "Together these used 62 vCPU-minutes."]}}